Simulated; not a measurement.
{"formula": "Cd3BeS4", "space_group": "I-42m", "property": "a calculation that gave no result", "of": {"calculation": "a search for hops in a learned potential", "settings": {"ion": "S", "by": "interstitial"}}, "method": {"name": "a search for hops in a learned potential, for the crystal as relaxed in r²SCAN", "program": "UPET 0.3.1, and the DFT code"}, "notes": ["The remaining notes are on the crystal's structure and ground state.", "The gap in r²SCAN is typically 20 to 30% too narrow, by our tests."], "structure": {"cell": {"a": 5.634, "c": 11.119}, "sites": [["Cd", "2a", 0, 0, 0], ["Cd", "4d", 0, 0.5, 0.25], ["Be", "2b", 0, 0, 0.5], ["S", "8i", 0.2186, 0.2186, 0.3887]], "relaxed_in": "r²SCAN", "starting_structure": "a calculated one from the Alexandria database"}, "ground_state": {"method": "r²SCAN", "program": "dft", "energy_above_hull_meV_per_atom": 32, "magnetic_order": "none"}, "notes_on_the_results": {"notes": ["No barrier is given for interstitial S, since the learned potential PET-MAD lets the extra S bond to another, as a neutral atom would and an ion wouldn't, so it may have missed the ion's own hops. So DFT had no sound path to calculate. The search ran in the learned potential PET-MAD, in a supercell of 64 atoms that repeats every 11.3 Å, with the crystal's lattice held. The interstitial and its saddles were then relaxed again in a cell of 320 atoms (21.0 Å), whose energies are given. The potential has no notion of charge. The interstitial can rest in several forms. Form A is a pair of S atoms 2.13 Å apart that share one S site. Form B, which is 0.15 eV higher, is a pair of S atoms 2.12 Å apart that share one S site. Form C, which is 0.31 eV higher, is a pair of S atoms 2.06 Å apart that share one S site. Form D, which is 0.32 eV higher, is a pair of S atoms 2.08 Å apart that share one S site. Energies are counted from the interstitial's lowest form. The interstitial's lowest hops are one from form A to form C, of 1.12 Å, with its saddle at 0.33 eV; one from form D to form D, of 0.98 Å along ⟨110⟩, at 0.36 eV; one from form B to form B, of 1.52 Å along ⟨110⟩, at 0.37 eV; one from form B to form D, of 1.52 Å, at 0.40 eV; one from form A to form B, of 1.68 Å, at 0.40 eV. Of 40 candidate hops, 23 were followed to a saddle, and 11 of those proved to be several hops in a row. The search dropped 12 of the 40 beforehand, for lying over about 5 eV halfway or for sliding to another resting place. As the potential relaxes them, without DFT, the hops that it followed to a saddle cross the crystal in the ab plane at 0.49 eV. That figure doesn't count as a value. Every barrier, place, length and energy here, but the perfect crystal's, comes from structures that the learned potential relaxed and DFT didn't. In the supercell the potential has 0.54 eV for the saddle that limits its own easiest path, and on the same structures, with no atom moved, a second potential, PET-OMat, has 0.49 eV."]}, "run_times": {"this_calculation": ["The learned potential PET-MAD, relaxations and nudged elastic bands for an interstitial's hops, then single points of the smaller cell in PET-OMat (65 atoms, at least 23 paths, minima and saddles relaxed again with 321 atoms): 19 min on 16 vCPUs (Intel Xeon)."]}}